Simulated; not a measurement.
{"formula": "SrLu2S4", "space_group": "Pnma", "property": "orbital make-up of the electronic states", "method": {"name": "r²SCAN, with Löwdin's projections of the states", "program": "our DFT code", "known_error": "In our tests on 61 crystals, our DFT code and VASP agreed within 0.05 eV on a centre and 1 point on a share nine times in ten, but another choice of orbitals often changes a share by 10 to 60% of itself, and typically moves a centre by 0.1 eV, or by 0.3 for an early metal's d and 0.7 for a metal's p."}, "notes": ["Our DFT code projects the states on free atoms' orbitals, made orthogonal by Löwdin's method, and our own script averages over energy, so counts and shares are approximate.", "A shell's centre is the mean energy of the middle 80% of its filled states, over all its element's atoms, and its marks are the means around their 10% and 90% points. Its count includes its share of the bonds, so a formally empty shell has one too.", "Energies are from the valence-band top, and states are counted down to −12 eV, or −17 for Lu 5d and S 3p. A shell may have gaps between its marks, so its centre is a mean and needn't be a level. Weight in a distant band can pull a mark far out, and the centre too.", "The shares of the highest filled and the lowest empty state are means over any states that are degenerate with them. Those within 0.3 eV can differ, since a flatter band nearby can outweigh that state.", "The rest of the states lies in shells that aren't named, such as most elements' outer s, or in no orbital, as between the atoms. Most metals' empty p shells aren't projected on, so their neighbours' counts and shares take in part of that weight.", "The empty d shell of Sr is projected on for the shares, and not for the counts.", "The d shells of Sr and Lu are wide enough to take in part of the neighbours' states, so their weight in the filled states can be too high.", "r²SCAN puts Lu's filled 4f levels too high, so their centre is too shallow.", "These states are calculated without spin–orbit coupling, which would split Lu 4f.", "The remaining notes are on the crystal's structure and ground state.", "The gap in r²SCAN is typically 20 to 30% too narrow, by our tests."], "values": {"filled_shells": {"Lu 5d": {"electrons_per_atom": 1.9, "centre_eV": null, "lower_mark_eV": null, "upper_mark_eV": -1.3}, "Lu 4f": {"electrons_per_atom": 14.0, "centre_eV": -3.83, "lower_mark_eV": -4.0, "upper_mark_eV": -3.7}, "S 3p": {"electrons_per_atom": 4.9, "centre_eV": -2.01, "lower_mark_eV": -3.5, "upper_mark_eV": -0.8}}, "shares_within_0.3_eV_of_the_valence_band_top_percent": {"S 3p": 92, "Lu 5d": 3, "Lu 4f": 2, "Sr 4d": 1, "the rest": 2}, "shares_within_0.3_eV_of_the_conduction_band_bottom_percent": {"Lu 5d": 58, "Sr 4d": 27, "S 3p": 5, "the rest": 10}, "shares_of_the_highest_filled_state_percent": {"S 3p": 94, "Lu 4f": 2, "Lu 5d": 2, "the rest": 2}, "shares_of_the_lowest_empty_state_percent": {"Lu 5d": 59, "Sr 4d": 28, "S 3p": 3, "the rest": 10}}, "structure": {"cell": {"a": 11.923, "b": 3.907, "c": 14.097}, "sites": [["Sr", "4c", 0.2404, 0.25, 0.1637], ["Lu", "4c", 0.0625, 0.25, 0.3894], ["Lu", "4c", 0.0824, 0.25, 0.9006], ["S", "4c", 0.0877, 0.25, 0.5763], ["S", "4c", 0.2951, 0.25, 0.8323], ["S", "4c", 0.374, 0.25, 0.528], ["S", "4c", 0.4733, 0.25, 0.2842]], "relaxed_in": "r²SCAN", "starting_structure": "a calculated one from the Materials Project"}, "ground_state": {"method": "r²SCAN", "program": "our DFT code", "energy_above_hull_meV_per_atom": 0, "magnetic_order": "none"}, "notes_on_the_results": {"notes": ["Part of Lu 5d lies far down, among the s bands, which pull its lower mark down to −11.7 eV, and can pull its centre too, which comes out at −3.85 eV, so neither is given as a value."]}, "run_times": {"this_property": ["Our DFT code, r²SCAN single point with density of states, 2 runs (28 atoms, 63 k-points, 280-point k-mesh for the density of states): 92 s to 1.9 min each on 16 vCPUs (AMD EPYC).", "Of these, the runs added for the analysis of the shells (methods run: r²SCAN) used 25 vCPU-minutes.", "Of these, the runs added for the analysis of the band edges (methods run: r²SCAN) used 30 vCPU-minutes.", "A calculation may also rest on runs that weren't added for it."]}}